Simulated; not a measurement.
{"material": "Nb(110) on Ni₂Si(100) (Co₂Si structure)", "family": "metal films on ceramics with which they would react", "design": {"metal": "Nb(110)", "substrate": "Ni2Si(100)"}, "interface": "Nb(110) on Ni₂Si(100) (Co₂Si structure)", "metal_structure": "bcc", "model": "A clean film on a clean face, at 0 K. It is strained to a common cell with at least six of its atoms to a layer, and never to a smaller one or a multiple of that, even where the two lattices match, so it usually meets the face at many different sites. The work of adhesion is the work to part them, or twice the metal's surface energy if that is less. The contact angle follows from it by the Young–Dupré equation.", "method": "r²SCAN+rVV10 with PAW at 450 eV, in the DFT code. The learned potential PET-MAD searched for the face's reconstruction and the film's placing, and DFT relaxed the lowest that it found, with the ceramic's lower half held and the film's outer layers rigid. There is no dipole correction. Each material's crystal and surface energy, and an insulator's band edges, were calculated once beforehand, and aren't among this design's timed runs.", "check_against_measurements": {"summary": "This method failed its check. On 45 pairs that would react, changes in the work of adhesion were 1.3 J/m² from those of liquid drops, mostly read at second hand, where 0.45 was allowed and predicting none gives 0.94. Under half of the large changes had the right sign. The drops' works were divided by 0.78, for temperature. A real drop lies on the products of its reaction, while this film lies on the unreacted crystal. The angle was not scored, and the height and any barrier are unchecked.", "properties": {}}, "work_of_adhesion_J_per_m2": 4.26, "work_to_part_J_per_m2": 4.26, "work_to_part_before_sides_relax_J_per_m2": 4.79, "work_to_part_by_PET_MAD_J_per_m2": 3.56, "given_back_as_sides_relax_J_per_m2": {"film": 0.3, "ceramic": 0.23}, "contact_angle_degrees": 44, "metal_surface_energy_J_per_m2": 2.48, "ceramic_surface_energy_mean_of_both_faces_J_per_m2": 2.29, "first_layer_above_highest_ceramic_atom_angstrom": 1.73, "first_layer_to_nearest_ceramic_atom": {"Nb–Ni": {"least_angstrom": 2.36, "mean_angstrom": 2.59, "film_atoms": 10, "film_atoms_near_the_least": 7, "near_means_within_angstrom": 0.35}, "Nb–Si": {"least_angstrom": 2.56, "mean_angstrom": 2.81, "film_atoms": 10, "film_atoms_near_the_least": 9, "near_means_within_angstrom": 0.35}}, "in_the_top_angstrom_of_a_cell_of_the_bare_face": "2 Ni and 2 Si", "area_angstrom2": 77.5, "film_principal_strains": [0.0306, -0.0205], "angle_as_laid_between_film_shortest_in_plane_bond_and_face_shortest_repeat_degrees": 28.4, "k_mesh": [3, 3, 1], "crystals": ["Ni₂Si is indexed in Pnma, with a = 4.908 Å, b = 3.693 Å, c = 6.997 Å, as DFT relaxed it. It started from the Crystallography Open Database's entry 2310985, which PET-MAD relaxed first."], "structure_relaxed_by_PET_MAD": {"cell_angstrom": [[3.693, 6.997, 0.0], [-7.386, 6.997, 0.0], [0.0, 0.0, 28.869]], "elements": ["Ni", "Ni", "Ni", "Ni", "Ni", "Ni", "Si", "Si", "Si", "Si", "Si", "Si", "Ni", "Ni", "Ni", "Ni", "Ni", "Ni", "Ni", "Ni", "Ni", "Ni", "Ni", "Ni", "Si", "Si", "Si", "Si", "Si", "Si", "Ni", "Ni", "Ni", "Ni", "Ni", "Ni", "Ni", "Ni", "Ni", "Ni", "Ni", "Ni", "Si", "Si", "Si", "Si", "Si", "Si", "Ni", "Ni", "Ni", "Ni", "Ni", "Ni", "Ni", "Ni", "Ni", "Ni", "Ni", "Ni", "Si", "Si", "Si", "Si", "Si", "Si", "Ni", "Ni", "Ni", "Ni", "Ni", "Ni", "Nb", "Nb", "Nb", "Nb", "Nb", "Nb", "Nb", "Nb", "Nb", "Nb", "Nb", "Nb", "Nb", "Nb", "Nb", "Nb", "Nb", "Nb", "Nb", "Nb", "Nb", "Nb", "Nb", "Nb", "Nb", "Nb", "Nb", "Nb", "Nb", "Nb", "Nb", "Nb", "Nb", "Nb", "Nb", "Nb", "Nb", "Nb", "Nb", "Nb"], "positions_angstrom": [[-2.773, 9.152, 5.5], [0.921, 2.156, 5.5], [0.921, 9.152, 5.5], [-6.466, 6.636, 6.156], [0.921, 6.636, 6.156], [-2.772, 6.636, 6.156], [-2.772, 11.343, 6.143], [0.921, 4.346, 6.143], [-2.772, 4.346, 6.143], [-0.926, 7.923, 6.118], [-4.619, 7.923, 6.118], [-0.926, 0.926, 6.118], [-0.926, 10.128, 6.807], [-4.619, 10.128, 6.807], [-0.926, 3.131, 6.807], [-4.619, 5.539, 7.31], [2.768, 5.539, 7.31], [-0.926, 5.539, 7.31], [-2.772, 8.48, 7.817], [-6.465, 8.48, 7.817], [0.922, 8.48, 7.817], [-2.771, 10.957, 8.434], [0.922, 3.96, 8.434], [-2.771, 3.96, 8.434], [-6.465, 6.26, 8.528], [0.921, 6.26, 8.528], [-2.772, 6.26, 8.528], [-0.924, 9.693, 9.004], [-4.617, 9.693, 9.004], [-0.924, 2.696, 9.004], [-0.925, 7.434, 9.233], [-4.618, 7.434, 9.233], [2.768, 7.434, 9.233], [-4.616, 4.945, 9.813], [-4.616, 11.942, 9.813], [-0.923, 4.945, 9.813], [-2.821, 9.008, 10.274], [0.96, 2.06, 10.304], [0.931, 8.96, 10.313], [-6.494, 6.568, 10.794], [0.975, 6.523, 10.759], [-2.756, 6.516, 10.878], [-2.812, 11.271, 11.094], [0.99, 4.284, 11.185], [-2.786, 4.228, 10.891], [-0.904, 7.702, 11.479], [-4.612, 7.761, 11.506], [2.761, 7.781, 11.541], [-0.983, 9.977, 11.608], [-4.606, 10.044, 11.843], [-0.889, 3.083, 11.613], [-4.738, 5.503, 12.174], [2.759, 5.586, 12.294], [-0.642, 5.559, 12.328], [-2.692, 8.427, 12.733], [-6.433, 8.345, 12.81], [0.83, 8.07, 12.888], [-2.663, 10.789, 13.388], [0.875, 3.762, 13.556], [-2.877, 3.656, 13.034], [-2.684, 13.09, 13.865], [0.911, 5.998, 14.162], [-2.735, 5.976, 13.247], [-0.846, 9.49, 14.051], [-4.583, 9.518, 14.105], [-1.107, 2.494, 13.797], [-1.117, 7.169, 14.242], [-4.431, 7.287, 13.956], [2.822, 7.327, 14.198], [-4.391, 4.887, 14.488], [-4.486, 11.807, 14.584], [-1.308, 4.641, 14.528], [0.273, 7.909, 16.209], [-0.173, 5.178, 16.554], [-0.522, 2.323, 16.295], [2.693, 6.439, 16.521], [-2.622, 9.053, 15.99], [-2.879, 6.334, 16.197], [-3.106, 3.561, 16.278], [2.173, 3.506, 16.549], [-5.581, 7.648, 16.17], [-2.255, 11.816, 16.39], [1.572, 8.521, 18.67], [1.21, 5.712, 18.775], [0.812, 2.849, 18.751], [0.519, 0.065, 18.712], [-1.026, 9.85, 18.576], [-1.406, 7.115, 18.623], [-1.774, 4.31, 18.705], [-3.591, 11.234, 18.715], [-3.951, 8.42, 18.592], [-4.332, 5.646, 18.625], [0.094, 7.772, 21.039], [-0.275, 4.974, 21.039], [-0.644, 2.175, 21.039], [2.679, 6.373, 21.039], [-2.491, 9.172, 21.039], [-2.86, 6.373, 21.039], [-3.23, 3.574, 21.039], [2.31, 3.574, 21.039], [-5.446, 7.772, 21.039], [-2.122, 11.97, 21.039], [1.571, 8.472, 23.369], [1.202, 5.674, 23.369], [0.833, 2.875, 23.369], [0.464, 0.076, 23.369], [-1.014, 9.871, 23.369], [-1.383, 7.073, 23.369], [-1.752, 4.274, 23.369], [-3.599, 11.271, 23.369], [-3.968, 8.472, 23.369], [-4.338, 5.674, 23.369]]}, "structure_relaxed_by_DFT": {"cell_angstrom": [[3.693, 6.997, 0.0], [-7.386, 6.997, 0.0], [0.0, 0.0, 28.869]], "elements": ["Ni", "Ni", "Ni", "Ni", "Ni", "Ni", "Si", "Si", "Si", "Si", "Si", "Si", "Ni", "Ni", "Ni", "Ni", "Ni", "Ni", "Ni", "Ni", "Ni", "Ni", "Ni", "Ni", "Si", "Si", "Si", "Si", "Si", "Si", "Ni", "Ni", "Ni", "Ni", "Ni", "Ni", "Ni", "Ni", "Ni", "Ni", "Ni", "Ni", "Si", "Si", "Si", "Si", "Si", "Si", "Ni", "Ni", "Ni", "Ni", "Ni", "Ni", "Ni", "Ni", "Ni", "Ni", "Ni", "Ni", "Si", "Si", "Si", "Si", "Si", "Si", "Ni", "Ni", "Ni", "Ni", "Ni", "Ni", "Nb", "Nb", "Nb", "Nb", "Nb", "Nb", "Nb", "Nb", "Nb", "Nb", "Nb", "Nb", "Nb", "Nb", "Nb", "Nb", "Nb", "Nb", "Nb", "Nb", "Nb", "Nb", "Nb", "Nb", "Nb", "Nb", "Nb", "Nb", "Nb", "Nb", "Nb", "Nb", "Nb", "Nb", "Nb", "Nb", "Nb", "Nb", "Nb", "Nb"], "positions_angstrom": [[-2.773, 9.152, 5.5], [0.921, 2.156, 5.5], [0.921, 9.152, 5.5], [-6.466, 6.636, 6.156], [0.921, 6.636, 6.156], [-2.772, 6.636, 6.156], [-2.772, 11.343, 6.143], [0.921, 4.346, 6.143], [-2.772, 4.346, 6.143], [-0.926, 7.923, 6.118], [-4.619, 7.923, 6.118], [-0.926, 0.926, 6.118], [-0.926, 10.128, 6.807], [-4.619, 10.128, 6.807], [-0.926, 3.131, 6.807], [-4.619, 5.539, 7.31], [2.768, 5.539, 7.31], [-0.926, 5.539, 7.31], [-2.772, 8.48, 7.817], [-6.465, 8.48, 7.817], [0.922, 8.48, 7.817], [-2.771, 10.957, 8.434], [0.922, 3.96, 8.434], [-2.771, 3.96, 8.434], [-6.465, 6.26, 8.528], [0.921, 6.26, 8.528], [-2.772, 6.26, 8.528], [-0.924, 9.693, 9.004], [-4.617, 9.693, 9.004], [-0.924, 2.696, 9.004], [-0.925, 7.434, 9.233], [-4.618, 7.434, 9.233], [2.768, 7.434, 9.233], [-4.616, 4.945, 9.813], [-4.616, 11.942, 9.813], [-0.923, 4.945, 9.813], [-2.81, 9.094, 10.296], [0.952, 2.107, 10.311], [0.919, 9.034, 10.302], [-6.487, 6.586, 10.77], [0.955, 6.558, 10.762], [-2.768, 6.574, 10.855], [-2.811, 11.322, 11.162], [0.974, 4.325, 11.168], [-2.791, 4.295, 10.957], [-0.922, 7.772, 11.461], [-4.628, 7.81, 11.48], [2.766, 7.8, 11.506], [-0.972, 10.04, 11.662], [-4.614, 10.071, 11.844], [-0.914, 3.096, 11.613], [-4.73, 5.568, 12.176], [2.784, 5.632, 12.27], [-0.755, 5.597, 12.247], [-2.714, 8.464, 12.746], [-6.446, 8.344, 12.798], [0.847, 8.218, 12.804], [-2.717, 10.842, 13.449], [0.864, 3.814, 13.432], [-2.864, 3.754, 13.101], [-2.728, 13.126, 13.941], [0.886, 6.076, 13.991], [-2.737, 6.06, 13.33], [-0.864, 9.576, 14.054], [-4.648, 9.558, 14.114], [-1.091, 2.569, 13.804], [-1.066, 7.267, 14.194], [-4.463, 7.337, 13.948], [2.774, 7.388, 14.147], [-4.419, 4.961, 14.486], [-4.603, 11.852, 14.56], [-1.197, 4.728, 14.5], [0.384, 7.936, 16.167], [0.009, 5.162, 16.479], [-0.433, 2.346, 16.264], [2.855, 6.459, 16.45], [-2.57, 8.999, 16.031], [-2.785, 6.318, 16.185], [-3.009, 3.598, 16.215], [2.317, 3.491, 16.566], [-5.491, 7.652, 16.187], [-2.187, 11.767, 16.389], [1.658, 8.537, 18.588], [1.304, 5.731, 18.696], [0.887, 2.871, 18.698], [0.602, 0.059, 18.666], [-0.931, 9.855, 18.548], [-1.299, 7.116, 18.557], [-1.666, 4.32, 18.634], [-3.496, 11.233, 18.683], [-3.856, 8.403, 18.552], [-4.236, 5.64, 18.59], [0.179, 7.77, 20.932], [-0.19, 4.972, 20.932], [-0.56, 2.173, 20.932], [2.764, 6.371, 20.932], [-2.406, 9.17, 20.932], [-2.776, 6.371, 20.932], [-3.145, 3.572, 20.932], [2.395, 3.572, 20.932], [-5.361, 7.77, 20.932], [-2.037, 11.968, 20.932], [1.656, 8.47, 23.262], [1.287, 5.671, 23.262], [0.918, 2.873, 23.262], [0.548, 0.074, 23.262], [-0.929, 9.869, 23.262], [-1.298, 7.071, 23.262], [-1.668, 4.272, 23.262], [-3.514, 11.269, 23.262], [-3.884, 8.47, 23.262], [-4.253, 5.671, 23.262]]}, "notes_on_the_results": {"warnings": ["By PET-MAD's energies of known phases, these two would react, by 0.23 eV an atom. This is their contact before any new phase has grown."]}, "run_times": ["search of a film's placings with PET-MAD (112 atoms): 80 s on 16 vCPUs (AMD EPYC).", "r²SCAN+rVV10 relaxation of a slab, 5 runs (40 to 112 atoms): 62 to 767 s each on 16 vCPUs (Intel Xeon)."]}